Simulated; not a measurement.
{"series": "Fluorite oxides with 4 Ce on cation sites, in a cell of 32 formula units, as a (111) film at 0% strain", "what_changes": "the host", "about": "These values are gathered from the members' own records, and the series may have further members that aren't given here. A pair of members is compared in the methods that have both. The methods disagree on it if two put it in opposite orders, each by more than any stated margin, and it's otherwise too close to tell if one is within that margin. Signs are counted likewise. A percentage is null where the mean size is within the margin. Agreement between methods doesn't show that they're right.", "quantities": [{"quantity": "the monoclinic (P2₁/c) phase's energy over that of the polar phase in the film's named orientation, in meV per formula unit"}, {"quantity": "the tetragonal (P4₂/nmc) phase's energy over that of the polar phase in the film's named orientation, in meV per formula unit"}, {"quantity": "the best-oriented polar phase's energy over that of the polar phase in the film's named orientation, in meV per formula unit"}, {"quantity": "the polar phase's gap, in eV", "methods_and_checks": ["DFT, from structures that the learned potential PET-MAD proposed. Each semilocal functional has its own relaxations, and any other method is a single point on those of r²SCAN+rVV10. A film is a bulk cell, strained from its own composition's stress-free polar phase. The gap counts a defect's level. The nearest checks against measurements follow. The HSE06 gap, against a film of Hf0.5Zr0.5O2: 6% too high on 1 value (mark 10%). This met our marks."], "members": [{"member": "Hf0.5Zr0.5O2", "r²SCAN+rVV10": 2.29, "r²SCAN": 2.25, "PBEsol": 2.01, "LDA": 2.07, "HSE06": 3.86}, {"member": "HfO2", "r²SCAN+rVV10": 2.3, "r²SCAN": 2.25, "PBEsol": 2.01, "LDA": 2.07, "HSE06": 3.88}, {"member": "ZrO2", "r²SCAN+rVV10": 2.3, "r²SCAN": 2.26, "PBEsol": 2.02, "LDA": 2.08, "HSE06": 3.86}], "agreement": {"margin": 0.03, "all methods": {"on_each_member's_sign": {"agree": 3, "disagree": 0}, "on_each_pair's_order": {"agree": 0, "disagree": 0, "too_close_to_tell": 3}}, "r²SCAN against r²SCAN+rVV10": {"on_each_member's_sign": {"agree": 3, "disagree": 0}, "on_each_pair's_order": {"agree": 0, "disagree": 0, "too_close_to_tell": 3}, "mean_difference": -0.0433, "mean_absolute_difference_as_percent_of_the_mean_size": 1.9, "mean_absolute_difference_in_changes_between_members_as_percent_of_their_mean_size": null}, "PBEsol against r²SCAN+rVV10": {"on_each_member's_sign": {"agree": 3, "disagree": 0}, "on_each_pair's_order": {"agree": 0, "disagree": 0, "too_close_to_tell": 3}, "mean_difference": -0.283, "mean_absolute_difference_as_percent_of_the_mean_size": 12.3, "mean_absolute_difference_in_changes_between_members_as_percent_of_their_mean_size": null}, "LDA against r²SCAN+rVV10": {"on_each_member's_sign": {"agree": 3, "disagree": 0}, "on_each_pair's_order": {"agree": 0, "disagree": 0, "too_close_to_tell": 3}, "mean_difference": -0.223, "mean_absolute_difference_as_percent_of_the_mean_size": 9.7, "mean_absolute_difference_in_changes_between_members_as_percent_of_their_mean_size": null}, "HSE06 against r²SCAN+rVV10": {"on_each_member's_sign": {"agree": 3, "disagree": 0}, "on_each_pair's_order": {"agree": 0, "disagree": 0, "too_close_to_tell": 3}, "mean_difference": 1.57, "mean_absolute_difference_as_percent_of_the_mean_size": 68.4, "mean_absolute_difference_in_changes_between_members_as_percent_of_their_mean_size": null}}}, {"quantity": "the barrier to uniform reversal by the tetragonal structure, in meV per formula unit"}, {"quantity": "the barrier to uniform reversal across the cation planes, in meV per formula unit"}, {"quantity": "the barrier on the lowest free path found, in meV per formula unit"}, {"quantity": "the polarisation that reverses by the tetragonal structure, in μC/cm²", "methods_and_checks": ["DFT, from structures that the learned potential PET-MAD proposed. Each semilocal functional has its own relaxations, and any other method is a single point on those of r²SCAN+rVV10. A film is a bulk cell, strained from its own composition's stress-free polar phase. The nearest checks against measurements follow, for r²SCAN+rVV10. The polarisation by the tetragonal route, against spontaneous ones inferred from Y-doped HfO2 films: 12% off on 3 values (mark 20%). This met our marks. That polarisation, against √3 times the remanent one of (111) HfO2 films with Ce, Y or Zr: 2.1 times as large on 5 values (mark 20%); the changes are 46% off; 2 of 2 go the right way. This missed our marks. A remanent value counts only the part of a film that is polar and switches."], "members": [{"member": "Hf0.5Zr0.5O2", "r²SCAN+rVV10": 48.4, "r²SCAN": 46.4, "PBEsol": 48.5, "LDA": 50.0}, {"member": "HfO2", "r²SCAN+rVV10": 48.8, "r²SCAN": 46.8, "PBEsol": 48.7, "LDA": 50.6}, {"member": "ZrO2", "r²SCAN+rVV10": 47.6, "r²SCAN": 45.7, "PBEsol": 47.9, "LDA": 49.2}], "agreement": {"margin": 0.3, "all methods": {"on_each_member's_sign": {"agree": 3, "disagree": 0}, "on_each_pair's_order": {"agree": 2, "disagree": 0, "too_close_to_tell": 1}}, "r²SCAN against r²SCAN+rVV10": {"on_each_member's_sign": {"agree": 3, "disagree": 0}, "on_each_pair's_order": {"agree": 3, "disagree": 0}, "mean_difference": -1.97, "mean_absolute_difference_as_percent_of_the_mean_size": 4.1, "mean_absolute_difference_in_changes_between_members_as_percent_of_their_mean_size": 8.3}, "PBEsol against r²SCAN+rVV10": {"on_each_member's_sign": {"agree": 3, "disagree": 0}, "on_each_pair's_order": {"agree": 2, "disagree": 0, "too_close_to_tell": 1}, "mean_difference": 0.1, "mean_absolute_difference_as_percent_of_the_mean_size": 0.3, "mean_absolute_difference_in_changes_between_members_as_percent_of_their_mean_size": 33.3}, "LDA against r²SCAN+rVV10": {"on_each_member's_sign": {"agree": 3, "disagree": 0}, "on_each_pair's_order": {"agree": 3, "disagree": 0}, "mean_difference": 1.67, "mean_absolute_difference_as_percent_of_the_mean_size": 3.5, "mean_absolute_difference_in_changes_between_members_as_percent_of_their_mean_size": 16.7}}}, {"quantity": "the polarisation that reverses across the cation planes, in μC/cm²", "methods_and_checks": ["DFT, from structures that the learned potential PET-MAD proposed. Each semilocal functional has its own relaxations, and any other method is a single point on those of r²SCAN+rVV10. A film is a bulk cell, strained from its own composition's stress-free polar phase. The nearest checks against measurements follow, for r²SCAN+rVV10. The polarisation by the tetragonal route, against spontaneous ones inferred from Y-doped HfO2 films: 12% off on 3 values (mark 20%). This met our marks. That polarisation, against √3 times the remanent one of (111) HfO2 films with Ce, Y or Zr: 2.1 times as large on 5 values (mark 20%); the changes are 46% off; 2 of 2 go the right way. This missed our marks. A remanent value counts only the part of a film that is polar and switches."], "members": [{"member": "Hf0.5Zr0.5O2", "r²SCAN+rVV10": 70.8, "r²SCAN": 72.1, "PBEsol": 71.1, "LDA": 71.5}, {"member": "HfO2", "r²SCAN+rVV10": 71.2, "r²SCAN": 72.6, "PBEsol": 71.5, "LDA": 71.6}, {"member": "ZrO2", "r²SCAN+rVV10": 70.8, "r²SCAN": 72.1, "PBEsol": 71.1, "LDA": 71.7}], "agreement": {"margin": 0.3, "all methods": {"on_each_member's_sign": {"agree": 3, "disagree": 0}, "on_each_pair's_order": {"agree": 0, "disagree": 0, "too_close_to_tell": 3}}, "r²SCAN against r²SCAN+rVV10": {"on_each_member's_sign": {"agree": 3, "disagree": 0}, "on_each_pair's_order": {"agree": 2, "disagree": 0, "too_close_to_tell": 1}, "mean_difference": 1.33, "mean_absolute_difference_as_percent_of_the_mean_size": 1.9, "mean_absolute_difference_in_changes_between_members_as_percent_of_their_mean_size": null}, "PBEsol against r²SCAN+rVV10": {"on_each_member's_sign": {"agree": 3, "disagree": 0}, "on_each_pair's_order": {"agree": 2, "disagree": 0, "too_close_to_tell": 1}, "mean_difference": 0.3, "mean_absolute_difference_as_percent_of_the_mean_size": 0.4, "mean_absolute_difference_in_changes_between_members_as_percent_of_their_mean_size": null}, "LDA against r²SCAN+rVV10": {"on_each_member's_sign": {"agree": 3, "disagree": 0}, "on_each_pair's_order": {"agree": 0, "disagree": 0, "too_close_to_tell": 3}, "mean_difference": 0.667, "mean_absolute_difference_as_percent_of_the_mean_size": 0.9, "mean_absolute_difference_in_changes_between_members_as_percent_of_their_mean_size": null}}}]}